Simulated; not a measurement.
{"material": "amorphous In₄₉Ga₁₉Sn₁₈Zn₁₄ oxide", "nominal_atomic_percent": {"Ga": 7.54, "In": 19.44, "O": 60.32, "Sn": 7.14, "Zn": 5.56}, "how_its_cells_were_made": "The learned potential PET-MAD-S 1.6 cooled 6 melts of about 99 atoms (starting temperature 2900 to 3500 K) at 65 to 77 K/ps, with its pressure corrected to DFT's, to 45% of their starting temperature, and then to 300 K in a few ps. VASP, in r²SCAN+rVV10 without spin, then relaxed each glass's atoms and volume at 0 K. Springs kept the hot anions from pairing. So fast a quench leaves more disorder than a real glass has, and the composition may really crystallise or unmix.", "cells": 6, "density": {"method": "The volume that VASP's r²SCAN+rVV10 gave after the learned potential's quench.", "known_error": "It was 4% from the measured density (root mean square) in 45 oxide glasses and dense films.", "g_per_cm3": 6.41}, "thermal_conductivity": {"method": "Calculated by the harmonic theory of Allen and Feldman, in r²SCAN+rVV10 without spin, by our plane-wave PAW DFT code. That relaxed each cell's atoms again at its volume, to 0.003 eV/Å, and found its force constants by perturbation theory, at 500 eV and Γ. They were interpolated to 4×4×4 wavevectors, with the long-ranged forces of the Born charges. A mode's diffusivity sums its couplings to the others by the heat flux, and we gave that sum's delta function a Gaussian's standard deviation of 0.98 to 1.1 meV, which is four spacings of the lower half of the modes. The modes have Bose–Einstein statistics, and the structure is frozen at every temperature. Anharmonicity, the long free paths of sound waves, any electrons' heat and a film's interfaces are left out.", "known_error": "It usually reads low, and it failed its check on films. For about 55 bulk oxide glasses at room temperature, it gave a median 0.8 of the measured value, and 0.65 to 1.1 for eight in ten. About a quarter of those were measured as diffusivities, which we multiplied by our own heat capacities. For 19 oxide and nitride films the median was 0.8 too, but that range was 0.5 to 1.6, and it predicted the changes between one laboratory's films no better than assuming none. In–Zn and In–Ga–Zn oxides read 0.45 to 0.75, and no oxide of Hf or Zr could be checked. Other temperatures are nearly unchecked, and the cold values can be much lower still, as Si₃N₄'s was at 100 K.", "numerical_tests": "In tests on three to fourteen oxide cells each, other k-points, a higher cutoff or HSE06 moved the value at 300 K by under 2%. Twice the atoms moved Al₂O₃'s by 2%, and SiO₂'s by −1 ± 8%. VASP's force constants, with our own sum, agreed within 3% in two cells.", "cautions": ["Some of these results are doubtful; see the notes after them."], "at_300_k_w_per_m_k": 0.806, "its_standard_error_over_the_cells": 0.01, "by_cell_at_300_k_w_per_m_k": {"1": 0.849, "2": 0.758, "3": 0.806, "4": 0.823, "5": 0.804, "6": 0.796}, "thermal_diffusivity_at_300_k_mm2_per_s": 0.319, "by_temperature_w_per_m_k": {"100 K": 0.454, "150 K": 0.596, "200 K": 0.693, "250 K": 0.76, "300 K": 0.806, "400 K": 0.862, "500 K": 0.892, "600 K": 0.91}, "notes_on_the_results": {"cautions": ["In cell 1, some interpolated modes away from Γ are imaginary, and are left out.", "In cell 1, halving or doubling the Gaussian changes the value at 100 K by 10%."]}}, "minimum_thermal_conductivity": {"method": "Cahill and Pohl's formula, for comparison, with the speeds of sound from Voigt's averages of VASP's r²SCAN+rVV10 elastic constants. For those a learned potential proposed how the ions follow a strain.", "known_error": "For about 75 oxides and nitrides, the value at 300 K was a median 1.0 times the measured one, and 0.7 to 1.6 for eight in ten. Such cells' Young's moduli average about a fifth under the measured ones, so the speeds are probably a tenth low.", "longitudinal_and_transverse_speeds_km_per_s": [5.16, 2.61], "at_300_k_w_per_m_k": 0.94, "at_high_temperature_w_per_m_k": 1.1}, "thermodynamics": {"method": "Our harmonic sums over the same r²SCAN+rVV10 modes of our DFT code, at constant volume.", "known_error": "They weren't checked against measurements. They leave out anharmonicity, expansion, the glass transition and the configurational entropy.", "heat_capacity_j_per_g_k": {"100 K": 0.176, "150 K": 0.256, "200 K": 0.317, "250 K": 0.362, "300 K": 0.394, "400 K": 0.435, "500 K": 0.457, "600 K": 0.471}, "vibrational_entropy_at_300_k_j_per_k_and_mole_of_atoms": 21.6, "zero_point_energy_mev_per_atom": 63.3}, "vibrations": {"method": "Our sums over the same harmonic r²SCAN+rVV10 modes and Allen–Feldman diffusivities of our DFT code, with the cells pooled. A participation ratio is 1 where all atoms share a mode's energy equally.", "known_error": "They weren't checked against measurements. In four cells of various glasses, VASP's wavenumbers agreed within about 5 cm⁻¹ (root mean square). So small a cell describes the lowest band poorly, and overstates a localised mode's participation ratio.", "columns": ["per cent of the modes", "their mean diffusivity in mm²/s", "per cent of the conductivity at 300 K", "their mean participation ratio at Γ", "per cent of the infrared intensity at Γ, by the Born charges of every cell"], "by_wavenumber_per_cm": {"0 to 50": [1.8, 0.844, 6.2, 0.16, 0.4], "50 to 100": [9.1, 0.471, 17.1, 0.28, 1.5], "100 to 150": [11.8, 0.414, 19.0, 0.33, 2.3], "150 to 200": [10.1, 0.385, 14.7, 0.37, 4.6], "200 to 250": [9.0, 0.311, 10.3, 0.39, 5.5], "250 to 300": [7.7, 0.222, 5.9, 0.36, 7.4], "300 to 350": [6.2, 0.194, 3.9, 0.28, 9.8], "350 to 400": [6.0, 0.23, 4.3, 0.25, 12.9], "400 to 450": [5.8, 0.245, 4.1, 0.26, 14.9], "450 to 500": [6.2, 0.265, 4.4, 0.26, 12.9], "500 to 550": [6.2, 0.249, 3.8, 0.25, 9.7], "550 to 600": [5.9, 0.231, 3.0, 0.24, 6.0], "600 to 650": [5.2, 0.189, 2.0, 0.19, 5.5], "650 to 700": [4.8, 0.127, 1.1, 0.14, 3.7], "700 to 750": [3.0, 0.065, 0.3, 0.06, 2.2], "750 to 800": [1.0, 0.028, 0.0, 0.04, 0.7], "800 to 850": [0.2, 0.005, 0.0, 0.02, 0.2]}}, "dielectric_response": {"method": "Perturbation theory in r²SCAN+rVV10 by our DFT code, on a shifted 2×2×2 mesh, with the ions' part from the harmonic modes at Γ. One soft mode can dominate that part in a cell, so these are medians over every cell.", "known_error": "These weren't themselves checked against measurements. In 356 oxide cells both constants were a median 2% above those of a method in VASP, whose static constant erred by about 25% against measured oxides. That one was 1.6 to 1.8 times too high for five of nine films with much La or Zr, and only 0.4 to 0.6 of the four highest measured constants, those of Nb₂O₅, SrTa₂O₆, LaLuO₃ and a bismuth borate.", "electronic_dielectric_constant": 4.27, "static_dielectric_constant": 17.5, "mean_born_charges_e": {"Ga": 3.0, "In": 3.27, "O": -2.1, "Sn": 4.01, "Zn": 2.16}}, "run_times": ["r²SCAN+rVV10 relaxation, perturbation theory with a field and Allen–Feldman sums in our DFT code, 6 runs (96 to 103 atoms): 618 to 744 s each on 16 vCPUs (AMD EPYC)."]}